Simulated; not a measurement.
{"formula": "BaPt2In5", "space_group": "Immm", "property": "electric field gradients and quadrupole couplings", "method": {"name": "r²SCAN", "program": "dft", "known_error": "In our tests on 74 crystals, 83 quadrupole couplings of various elements lay typically 10% from the measured ones, and within 25% four times in five, though small ones can be far off."}, "notes": ["The gradients are for atoms at rest. Vzz is the tensor's principal value of largest size. A coupling is the size of eQVzz/h, for the isotope's tabulated quadrupole moment Q (Stone, IAEA, INDC(NDS)-0833, 2021). A site's number counts its element's sites in the structure's order.", "Spin–orbit coupling is left out, which can move the gradients at and beside Pt and In. In our tests it moved some heavy elements' by next to nothing, and Bi's in Bi₂Se₃ by over half."], "caution": "Some of these results are doubtful; see the notes after them.", "values": {"sites": {"Ba": {"Vzz_1e21_V_per_m2": 10.5, "asymmetry": 0.31, "isotope": "137Ba", "quadrupole_coupling_size_MHz": 60.0, "highest_NQR_line_MHz": 30.5}, "Pt": {"Vzz_1e21_V_per_m2": null}, "In1": {"Vzz_1e21_V_per_m2": -23.5, "asymmetry": 0.04, "Vzz_axis": "along c (towards a neighbouring Pt)", "isotope": "115In", "quadrupole_coupling_size_MHz": 439, "highest_NQR_line_MHz": 73.2}, "In2": {"Vzz_1e21_V_per_m2": -8.42, "asymmetry": 0.74, "Vzz_axis": "at 21° to its shortest bond (to Pt)", "isotope": "115In", "quadrupole_coupling_size_MHz": 157, "highest_NQR_line_MHz": 25.0}}}, "structure": {"cell": {"a": 4.461, "b": 7.974, "c": 11.002}, "sites": [["Ba", "2a", 0, 0, 0], ["Pt", "4j", 0.5, 0, 0.2623], ["In", "2d", 0.5, 0, 0.5], ["In", "8l", 0, 0.1946, 0.3445]], "relaxed_in": "r²SCAN", "starting_structure": "a calculated one from the Alexandria database"}, "ground_state": {"method": "r²SCAN", "program": "dft", "energy_above_hull_meV_per_atom": 0, "magnetic_order": "none"}, "notes_on_the_results": {"notes": ["In 10²¹ V/m², Vzz comes out as +3.42 (asymmetry 0.16) at Pt. That isn't given as a value, since it's what is left of large parts that cancel, on which our codes have disagreed.", "By Löwdin's projections, In1's p orbital along the axis of Vzz holds 0.80 electrons, and the two across it 0.59 each on average; In2's p orbital along the axis of Vzz holds 0.74 electrons, and the two across it 0.66 each on average. These counts move charge from anions to cations, so they compare only between sites with like neighbours, and to about 0.03 electron. They can explain a change of tens of percent in a gradient, but no smaller one.", "At Ba, a coarser mesh of k-points may change the gradient by up to a quarter, or by 0.04 × 10²¹ V/m² where it is small."]}, "run_times": {"this_property": ["r²SCAN single point with electric field gradients, 2 runs (8 atoms): 20 s (1,080 k-points) and 48 s (2,160 k-points) on 16 vCPUs (Intel Xeon).", "r²SCAN single point (8 atoms, 540 k-points): 68 s on 4 vCPUs (Intel Xeon).", "Together these used 23 vCPU-minutes."]}}